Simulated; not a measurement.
{"formula": "La11V4O26", "space_group": "P-1", "property": "magnetic ground state among collinear orders", "method": {"name": "r²SCAN+U (U = 1 eV on V)", "program": "dft", "known_error": "On oxides and halides with a U in our tests, it told rightly whether a magnet has a net moment or is an antiferromagnet in 158 of 184, missed measured ordered moments by 0.3 μB on average, and gave an order to 10 of 11 that really have none. Its competing phases and elements may have used one too. Put on one zero, their energies agreed within 0.13 meV per atom in nine of ten, but about one magnetic run in fifty ended in another state."}, "notes": ["The moments are spins alone, and a site's is that within a sphere whose radius is about 0.4 of its atom's shortest bond.", "A label such as V1 counts that element's sites, in the structure's order.", "The polarisation is averaged over about 0.1 eV.", "A U can give moments to a compound with one d electron that really has none, as it does the metal SrVO₃, and VO₂, whose ions really pair."], "caution": "Some of these results are doubtful; see the notes after them.", "structure": {"cell": {"a": 7.085, "b": 10.19, "c": 10.285, "alpha": 77.72, "beta": 71.59, "gamma": 69.95}, "sites": [["La", "1a", 0, 0, 0], ["La", "2i", 0.0885, 0.6545, 0.8397], ["La", "2i", 0.2199, 0.0156, 0.5951], ["La", "2i", 0.3238, 0.3635, 0.3412], ["La", "2i", 0.3766, 0.0291, 0.1934], ["La", "2i", 0.48, 0.6694, 0.0464], ["V", "2i", 0.0985, 0.318, 0.8075], ["V", "2i", 0.2219, 0.7276, 0.4567], ["O", "2i", 0.0152, 0.9058, 0.7995], ["O", "2i", 0.0188, 0.4627, 0.6963], ["O", "2i", 0.0308, 0.2704, 0.4989], ["O", "2i", 0.103, 0.7355, 0.0642], ["O", "2i", 0.1746, 0.392, 0.9158], ["O", "2i", 0.196, 0.9056, 0.406], ["O", "2i", 0.2663, 0.2736, 0.1684], ["O", "2i", 0.2684, 0.1552, 0.7519], ["O", "2i", 0.3238, 0.6841, 0.5974], ["O", "2i", 0.3607, 0.6311, 0.3242], ["O", "2i", 0.3619, 0.9199, 0.0095], ["O", "2i", 0.443, 0.5797, 0.8663], ["O", "2i", 0.4503, 0.1078, 0.3851]], "relaxed_in": "r²SCAN+U (U = 1 eV on V)", "starting_structure": "a calculated one from the Materials Project"}, "values": {"magnetic_order": "ferromagnetic", "kind_of_order_is_decided_in_this_method": false, "net_moment_μB_per_formula_unit": 1.0, "magnetisation_T": 0.018, "site_moments_μB": {"V1": 0.38}, "spin_polarisation_at_fermi_level_percent": 100, "whole_band_gap_of_the_insulating_spin_eV": 3.48, "list_of_orders": [{"order": "parallel spins", "energy_meV_per_magnetic_atom": 0}, {"order": "spins opposed in none of the V1–V1 pairs at 5.53 Å, none at 6.91 Å, none at 7.08 Å and all at 7.17 Å", "energy_meV_per_magnetic_atom": 0.2}, {"order": "spins opposed in none of the V1–V1 pairs at 5.53 Å, all at 6.91 Å, all at 7.08 Å and none at 7.17 Å", "energy_meV_per_magnetic_atom": 1.2}, {"order": "spins opposed in none of the V1–V1 pairs at 5.53 Å, none at 6.91 Å, all at 7.08 Å and none at 7.17 Å", "energy_meV_per_magnetic_atom": 1.2}, {"order": "spins opposed in all of the V1–V1 pairs at 5.53 Å, all at 6.91 Å, none at 7.08 Å and all at 7.17 Å", "energy_meV_per_magnetic_atom": 10.1}]}, "ground_state": {"method": "r²SCAN+U", "program": "dft", "energy_above_hull_meV_per_atom": 0}, "notes_on_the_results": {"notes": ["By their coarse meshes of k-points, the list's energies can be several meV off.", "The magnetic order is undecided, since the lowest states are too close to rank with confidence. One of them has opposed spins and no net moment, and the values are for another.", "This is the lowest state found from ten collinear starts. The list's distances and energies, per magnetic atom, are from rougher runs with fewer k-points, on the structure relaxed from parallel spins. With the full k-points, and relaxed only where that promised a gain, the best other state lies 0.2 meV per magnetic atom higher. The list leaves out further states, from +12.8 up. The atoms that count as magnetic here are half of the V.", "The electrons with a U may settle in several states, and this is the lowest that a search found in this cell.", "The ground state's Fermi level lies less than 0.1 eV above a gap of about 2.6 eV, with 1 electron between them for every 41 atoms, and less than 0.1 eV below a gap of about 0.7 eV, with 1 hole between them for every 41 atoms. A functional without exact exchange, or a high symmetry, can spread out a carrier that the real crystal traps. It is a half-metal, with its gap in the minority spin.", "The crystal comes out as a metal with its U, which suits insulators: a U favours moments, and an order of charges or orbitals that would open a gap can be missed."]}}